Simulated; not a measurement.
{"formula": "Y3Pd20P6", "space_group": "Fm-3m", "property": "electron–phonon coupling and superconductivity", "method": {"name": "Harmonic phonons and their coupling to the electrons by linear response in r²SCAN, without spin–orbit coupling, and then the isotropic Eliashberg equations, with an assumed μ* of 0.13, the conventional value (arXiv:cond-mat/9604124), which we take at the phonons' root mean square energy", "program": "dft", "known_error": "In our tests on 39 superconductors it gave 0.3 to 5.5 times the measured transition temperature, and typically 1.3 times, on 20 its λ was typically 1.5 times the value inferred from experiment, and a few metals that hardly superconduct, or don't, got transitions of up to 12 K."}, "notes": ["The mesh of phonons stands for a supercell 12 Å wide. The electrons' smearing of 0.4 eV, with which the phonons were calculated, can hide a weak charge-density wave. For the sums over the Fermi surface, the phonons and their coupling were interpolated onto a much denser mesh.", "Our own script gets the gap at 0 K, which is Δ and not 2Δ, from the isotropic transition by Mitrović's fit, the coherence length from that gap, and the penetration depth from λ and the plasma energy, as means over directions for a crystal without defects."], "caution": "Some of these results are doubtful; see the notes after them.", "structure": {"cell": {"a": 12.187}, "sites": [["Y", "4a", 0, 0, 0], ["Y", "8c", 0.25, 0.25, 0.25], ["Pd", "32f", 0.3846, 0.3846, 0.3846], ["Pd", "48h", 0, 0.1729, 0.1729], ["P", "24e", 0.2627, 0, 0]], "relaxed_in": "r²SCAN", "starting_structure": "a calculated one from the Materials Cloud three-dimensional crystals database, as copied in the data set Massive Atomic Diversity"}, "values": {"electron_phonon_coupling_lambda": 0.52, "lambda_by_the_element_that_moves": {"Y": 0.04, "Pd": 0.42, "P": 0.07}, "three_lowest_branches_share_of_lambda_percent": 15, "most_strongly_coupled_share_of_the_zone_that_gives_half_of_lambda_percent": 49, "superconducting_temperature_K": 0.98, "superconducting_temperature_at_other_mu_star_K": {"0.10": 1.6, "0.16": 0.54}, "superconducting_temperature_anisotropic_K": 1.0, "superconducting_temperature_by_mcmillans_formula_K": 1.2, "superconducting_temperature_by_allen_and_dynes_formula_K": 1.2, "superconducting_gap_meV": 0.15, "gap_spread_percent": 23, "london_penetration_depth_nm": 85, "coherence_length_nm": 300, "sommerfeld_coefficient_with_phonon_enhancement_mJ_per_K2_per_mol_of_formula_units": 48, "states_of_both_spins_at_fermi_level_per_eV_per_atom": 0.46, "plasma_energy_eV": 2.9, "root_mean_square_fermi_speed_1e6_m_per_s": 0.33, "coupling_weighted_logarithmic_mean_phonon_energy_meV": 11, "coupling_weighted_root_mean_square_phonon_energy_meV": 18, "lambda_times_mean_square_phonon_energy_meV2": 170, "phonon_energy_below_which_half_of_lambda_lies_meV": 11, "highest_phonon_energy_meV": 45}, "ground_state": {"method": "r²SCAN", "program": "dft", "energy_above_hull_meV_per_atom": 0, "magnetic_order": "none"}, "notes_on_the_results": {"notes": ["The density of states is averaged over much less than 0.1 eV, and a mean over that range differs from it.", "The anisotropic transition temperature is from equations that let the gap vary over the Fermi surface, and follow the density of states away from the Fermi level. At a quarter of that temperature, the middle 90% of the states at the Fermi level have gaps of 0.14 to 0.17 meV, a spread of 23% of their mean.", "With an eighth of the points on the mesh for the Fermi surface, λ comes out within 1%, and the transition within 0.1 K. The full mesh's density of states is within 3% of the converged one. The phonons' own mesh wasn't refined. At q = (0.5, 0.5, 0.5) in the reciprocal axes of the cell that is given, where a distortion would double the primitive cell, the phonons are merely interpolated, so an instability there could be missed."]}, "run_times": {"this_property": ["r²SCAN single point (29 atoms, 3×3×3 k-mesh): 13 s on 4 vCPUs (AMD EPYC).", "r²SCAN single point (29 atoms, 6×6×6 k-mesh): 10 s on 16 vCPUs (AMD EPYC).", "r²SCAN relaxation (29 atoms, 5×5×5 k-mesh, 2 steps): 11 s on 16 vCPUs (AMD EPYC).", "r²SCAN DFPT electron–phonon coupling with its ground state, Boltzmann resistivity and Eliashberg equations (29 atoms, 108 k-points, 4-point q-mesh, 2,048-point fine k- and q-mesh): 1.8 h on 60 vCPUs (Intel Xeon).", "Together these used 110 vCPU-hours."]}}